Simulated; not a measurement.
{"property": "capture of carriers at a defect's level", "host": "wurtzite AlN", "formula": "AlN", "space_group": "P6_3mc", "defect": "Ge on a site of Al next to Ti on a site of Al", "symbol": "Ge_Al–Ti_Al", "level": "(+1/0)", "series": ["Capture at the levels of Ge_Al–Ti_Al in wurtzite AlN", "Capture at the (+1/0) level of Ge_Al in wurtzite AlN, alone and with a neighbouring defect", "Capture at the (+1/0) level of Ti_Al in wurtzite AlN, alone and with a neighbouring defect"], "method": "Every value is calculated by DFT, and not measured, in our plane-wave PAW DFT code. Each is under its method's name: the screened hybrid HSE06; DD-r²SCAN, which is r²SCAN with a share of 1/ε∞ = 0.236 of unscreened exact exchange; the middle-range hybrid HISS; or plain r²SCAN, whose gap is too narrow. The cell has 160 sites, on r²SCAN's lattice, with one mean-value k-point and smooth cutoffs centred on 480 eV (HSE06 and HISS) and 510 eV (DD-r²SCAN and r²SCAN). Each charge's start came from a search of many sites, shapes and spins in r²SCAN and HSE06, on an earlier build. HSE06 relaxed those starts. To find two states that a downhill path joins, one charge's structure is then given the other charge and relaxed. Each method relaxed both states at those spins, and followed each along the line through the minima, with closed shells kept unpolarised. Lower electronic states were searched for at both minima's structures, and not at the other points. The points take a looser SCF tolerance than the default, which moved a test's energy by under 0.2 meV. Where the carrier leaves its orbital on the defect, the difference of the two curves is extended as a straight line. Levels have Kumagai and Oba's correction (Phys. Rev. B 89, 195205), and count from that method's own band edges. The ions beyond the cell are added, as a second vibration that a point charge displaces, to the relaxation energies, Huang–Rhys factors, light, barriers and cross-sections. Cross-sections follow Alkauskas, Yan and Van de Walle (Phys. Rev. B 90, 075202), on each method's anharmonic curves. All take HSE06's electron–phonon coupling with the bands within 26 meV of the edge, uncorrected for the cell's charge, and a point charge's Sommerfeld factor at HSE06's harmonic mean mass. That analysis is by our own code. There is no spin–orbit coupling, dispersion term, vibrational entropy or narrowing of the gap by vibrations.", "lab_check": {"result": "This kind missed most of the marks that were set before it was compared with measurements. Only its levels passed. The figures are HSE06's, mostly for Si, Ge and GaN, and no gate oxide or silicon nitride was checked.", "levels": "Passed in HSE06 and DD-r²SCAN, and missed in the other two. 55 of 57 were found, and missed by 0.13 eV on average (10% of the gap), and by up to 0.67. DD-r²SCAN's missed by 0.13, HISS's by 0.18 and r²SCAN's by 0.28. Differences within a host missed by 0.14 eV, which is 90% of their mean size, though those over 0.2 eV had the right sign in 93% of pairs. The only three in oxides (Ga₂O₃ and ZnO) were all about 0.4 eV too shallow (34 to 71% of their depth). HSE06's gaps of GaN and AlN are 8% too narrow, and the other hybrids' 5 to 16% too wide. Oxides' gaps may be further off.", "relaxation_energies": "Missed. 20 were too large by 0.17 eV on average (53% of the measured mean), as an offset and not a factor, and the other hybrids' were larger still. In GaN about 0.07 eV of that comes from how the measured ones are defined. Changes within a host were good to 28%, and those over 0.1 eV had the right sign in 96% of pairs. Ten phonon energies were 37% too low, largely as they leave out the ions beyond the cell.", "light": "Missed. All 16 energies were too low, by 0.45 eV on average (17%; DD-r²SCAN's missed by 12% and HISS's by 11%) and by up to 1.3 in ZnO, though changes over 0.2 eV within a host all had the right sign. Ten widths in GaN were within 11% on average, but their order was unreliable.", "cross_sections": "Missed badly. 30 of 44 got a value. The 16 that release under three times their relaxation energy were off by a median factor of 10, and by up to 10⁵. The other 14 were off by a median factor of about 6,000, and by up to 10¹⁰ or more, nearly all too low, as were all 7 at attractive centres.", "barriers": "Missed. The cross-sections' own had a value for only 11, which missed by 0.02 eV on average, or as much as their size. Of the 16 classical barriers on the curves, 8 were under 0.1 eV, and the rest were 0.12 to 2.3 eV. So a high barrier or a small cross-section here doesn't show that the real capture is slow."}, "known_error": "A random sample, of 69 levels of 25 defects, was repeated in HSE06 in a cell about twice as large, at one k-point. In gaps over 2 eV the levels moved by 0.3% of the gap on average, the relaxation energies by 1.5% of their mean and the barriers by 5% of theirs. In narrower gaps those were 1.3%, 7% and 27%, the last mostly in a few cases. Cross-sections typically moved under twofold, but at worst by over 10⁵ (in Ge). By the later, fuller set of those repeats, about one in nine distances between the minima, and one in seven Huang–Rhys factors, moved by 10% or more. Searching 26 crossings in all coordinates changed their barriers by about 20% of their mean, and lowered 5 by over 0.1 eV. In a small cell, VASP's HSE06 repeated 172 sums of the two relaxation energies to 0.3% of their mean in the wider gaps, and to 0.5% in the narrower. In one more it ended in another electronic state, and was 55% higher. A barrier that rests on an extended curve is rough. Searching 61 defects again, with three times the random moves, found a lower state at 7 of their 183 stable charges (4%).", "definitions": "Q is the mass-weighted distance along the straight line from the higher charge's minimum (x = 0) to the lower's (x = 1). A charge's relaxation energy is its energy at the other's structure above its own minimum. Its phonon energy is from the cell's curvature along Q about that minimum, and its Huang–Rhys factor counts the phonons in its relaxation. A barrier on the curves is the least classical energy at which the two states meet, with the carrier at its band's edge. Tunnelling or a crossing off the line can make a real activation energy far lower, and a repulsive centre's field adds to it. Marcus's is (released − λ)²/4λ, for the mean relaxation energy λ, where the two are within twofold. A capture is inverted if it releases more than the final charge's relaxation energy. Light's energies are vertical ones, between the level and that band's edge. They're given where they lie in the gap and both charges keep the carrier on the defect, and don't show that it glows. A width is at half height, for a Gaussian. It takes one vibration along the line for all those in the cell, and so is narrower than they would give wherever soft and stiff ones both take part. A cross-section is for direct capture by many phonons alone, into one final structure, and is the coefficient over √(3kT/m), with the density-of-states mass. It leaves out capture through excited or hydrogen-like states, other vibrations, Auger capture and light, so a real one can be far larger. The carrier is taken to be in its band, though many oxides trap holes by themselves. A host's atom between the sites, with an empty site beside it, has sometimes just swung aside by about 1 Å, with its bonds whole. A small v is a vacancy.", "notes_with_values_in_HSE06_unless_they_name_another_method": ["Some of these results are doubtful; see the notes after them."], "band_gap_eV": {"HSE06": 5.59, "DD-r²SCAN": 6.65, "HISS": 6.62, "r²SCAN": 4.91}, "level_above_valence_band_eV": {"HSE06": 4.41, "DD-r²SCAN": 4.83, "HISS": 4.79, "r²SCAN": 3.88}, "distance_between_the_minima_u½Å": {"HSE06": 1.12, "DD-r²SCAN": 1.06, "HISS": 1.04, "r²SCAN": 1.13}, "longest_move_of_an_atom_Å": {"HSE06": 0.11, "DD-r²SCAN": 0.11, "HISS": 0.11, "r²SCAN": 0.11}, "part_of_each_relaxation_energy_from_ions_beyond_the_cell_eV": 0.2, "states": [{"charge": 1, "net_spin_μB": 1, "structure_in_HSE06": "One Ti lies on a 4-fold site of Al, with 4 N at 1.95 to 2.10 Å. One Ge lies on a 4-fold site of Al, with 4 N at 1.86 to 1.89 Å. Those two atoms are 3.24 Å apart.", "relaxation_energy_eV": {"HSE06": 0.77, "DD-r²SCAN": 0.84, "HISS": 0.87, "r²SCAN": 0.72}, "phonon_energy_meV": {"HSE06": 64, "DD-r²SCAN": 71, "HISS": 74, "r²SCAN": 60}, "Huang_Rhys_factor": {"HSE06": 11.0, "DD-r²SCAN": 11.0, "HISS": 11.0, "r²SCAN": 11.0}}, {"charge": 0, "net_spin_μB": 2, "structure_in_HSE06": "One Ti lies on a 4-fold site of Al, with 5 N at 2.05 to 2.75 Å. One Ge lies on a 4-fold site of Al, with 4 N at 1.82 to 1.90 Å. Those two atoms are 3.27 Å apart.", "relaxation_energy_eV": {"HSE06": 0.72, "DD-r²SCAN": 0.8, "HISS": 0.84, "r²SCAN": 0.66}, "phonon_energy_meV": {"HSE06": 58, "DD-r²SCAN": 66, "HISS": 68, "r²SCAN": 55}, "Huang_Rhys_factor": {"HSE06": 11.0, "DD-r²SCAN": 11.0, "HISS": 11.0, "r²SCAN": 10.0}}], "electron_capture": {"reaction": "Ge_Al–Ti_Al(+1) + e⁻ → Ge_Al–Ti_Al(0)", "centre": "attractive", "energy_released_eV": {"HSE06": 1.18, "DD-r²SCAN": 1.81, "HISS": 1.83, "r²SCAN": 1.03}, "barrier_on_the_curves_eV": {"HSE06": 0.09, "r²SCAN": 0.06}, "Marcus's_barrier_eV": {"HSE06": 0.06, "DD-r²SCAN": 0.3, "HISS": 0.28, "r²SCAN": 0.04}, "emitted_light_eV": {"HSE06": 0.46, "DD-r²SCAN": 1.02, "HISS": 1.0, "r²SCAN": 0.37}, "its_width_at_0_K_eV": {"DD-r²SCAN": 0.58, "HISS": 0.6}, "absorbed_light_that_frees_the_carrier_eV": {"HSE06": 1.95, "DD-r²SCAN": 2.65, "HISS": 2.7, "r²SCAN": 1.75}, "doubts_on_the_cross_section": "With the coupling at Ge_Al–Ti_Al(+1) instead, HSE06 gives 1.8e-18 cm². An attractive centre often captures much faster through its hydrogen-like states.", "direct_multiphonon_cross_section_at_300_K_cm²": {"HSE06": 9.5e-17, "DD-r²SCAN": 1.3e-18, "HISS": 2.2e-18, "r²SCAN": 1.5e-16}, "its_range_among_the_hybrids_in_decades": 1.9, "in_HSE06": {"coupling_eV_per_u½Å": 0.0047, "coupling_taken_at": "Ge_Al–Ti_Al(0)", "Sommerfeld_factor_at_300_K": 11.0, "coefficient_at_300_K_cm³_per_s": 2e-09, "cross_section_cm²": {"150 K": 1.7e-16, "450 K": 7.5e-17}, "its_activation_energy_near_300_K_eV": -0.02}}, "hole_capture": {"reaction": "Ge_Al–Ti_Al(0) + h⁺ → Ge_Al–Ti_Al(+1)", "centre": "neutral", "energy_released_eV": {"HSE06": 4.41, "DD-r²SCAN": 4.83, "HISS": 4.79, "r²SCAN": 3.88}, "barrier_rests_on_an_extended_curve_in": "HSE06, DD-r²SCAN, HISS and r²SCAN", "barrier_on_the_curves_eV": {"HSE06": "over 2.5", "DD-r²SCAN": "over 2.5", "HISS": "over 2.5", "r²SCAN": "over 2.5"}, "Marcus's_barrier_eV": {"HSE06": "over 2.5", "DD-r²SCAN": "over 2.5", "HISS": "over 2.5", "r²SCAN": "over 2.5"}, "emitted_light_eV": {"HSE06": 3.64, "DD-r²SCAN": 4.0, "HISS": 3.91, "r²SCAN": 3.16}, "its_width_at_0_K_eV": {"HSE06": 0.57, "DD-r²SCAN": 0.6, "HISS": 0.62, "r²SCAN": 0.54}, "absorbed_light_that_frees_the_carrier_eV": {"HSE06": 5.13, "DD-r²SCAN": 5.63, "HISS": 5.62, "r²SCAN": 4.54}, "doubts_on_the_cross_section": "In HSE06 the capture releases over three times its relaxation energy, where one vibration gives far too little, and other routes usually take over. The coupling along the line is very weak, as it is where symmetry forbids it, so other vibrations, or a band just past the edge, may carry the capture.", "direct_multiphonon_cross_section_at_300_K_cm²": {"HSE06": "under 1e-24", "DD-r²SCAN": "under 1e-24", "HISS": "under 1e-24", "r²SCAN": "under 1e-24"}, "in_HSE06": {"coupling_eV_per_u½Å": 0.0004, "coupling_taken_at": "Ge_Al–Ti_Al(+1)", "Sommerfeld_factor_at_300_K": 1.0}}, "agreement_between_methods": {"the_level_lies": {"in the gap's upper half": "HSE06, DD-r²SCAN, HISS and r²SCAN"}, "the_lower_barrier_on_the_curves_is": {"the electron's": "HSE06, DD-r²SCAN, HISS and r²SCAN"}, "the_electron's_capture_is": {"inverted": "HSE06, DD-r²SCAN, HISS and r²SCAN"}, "the_hole's_capture_is": {"inverted": "HSE06, DD-r²SCAN, HISS and r²SCAN"}, "range_of_λ_among_the_hybrids_as_percent_of_its_mean": 13}, "atoms_in_HSE06": {"orbital_that_takes_the_carrier": "By Löwdin's projections at x = 0.5 and one k-point, which can make like atoms differ, it has 82% on Ti1 (mostly d), and 1% on the half of the atoms that is furthest from the defect.", "bonds_and_near_distances_that_change_most_Å_from_+1_to_0": ["N1–Ti1 2.105 → 2.250", "N6–Ti1 1.948 → 2.051", "N5–Ti1 1.948 → 2.050", "N8–Ti1 2.849 → 2.750", "Al1–N5 1.883 → 1.834", "N6–Al2 1.883 → 1.834"], "columns": "atom | place at x = 0, in Å from the defect's middle | move to x = 1, in Å | moments at x = 0 and 1, in μB | Bader charges likewise", "nearest_atoms": ["Ti1 | 0.00 0.93 -1.33 | 0.00 -0.06 -0.09 | 0.82 1.49 | 1.85 1.49", "Ge1 | 0.00 -0.93 1.33 | 0.00 0.01 0.00 | 0.01 0.02 | 2.11 2.11", "N1 | 0.00 0.84 0.78 | 0.00 -0.01 0.06 | 0.02 0.04 | -2.08 -2.13", "N2 | -1.53 -1.82 0.74 | 0.00 -0.01 0.01 | 0.00 0.00 | -2.21 -2.22", "N3 | 1.53 -1.82 0.74 | 0.00 -0.01 0.01 | 0.00 0.00 | -2.21 -2.22", "N4 | 0.00 -0.94 3.21 | 0.00 -0.01 0.01 | 0.00 0.00 | -2.22 -2.23", "N5 | -1.67 1.81 -1.79 | -0.07 0.06 -0.02 | 0.01 0.04 | -2.29 -2.39", "N6 | 1.67 1.81 -1.79 | 0.07 0.06 -0.02 | 0.01 0.04 | -2.29 -2.39", "N7 | 0.00 -1.04 -1.79 | 0.00 -0.11 -0.02 | 0.03 0.04 | -2.33 -2.39", "N8 | 0.00 0.87 -4.17 | 0.00 0.00 0.01 | 0.00 0.01 | -2.47 -2.49", "Al1 | -1.58 3.59 -1.16 | -0.01 0.00 0.00 | 0.01 0.02 | 2.48 2.48", "Al2 | 1.58 3.59 -1.16 | 0.01 0.00 0.00 | 0.01 0.02 | 2.48 2.48"]}, "curves_in_HSE06": {"columns": "x | Q in u½Å | the cell's energy in eV above its own minimum, of Ge_Al–Ti_Al(+1) | of Ge_Al–Ti_Al(0). Brackets mark a point that the curve leaves out, as one charge's electrons are changing their state there or before it, and a dash one that wasn't obtained.", "points": ["-1.97 | -2.21 | 2.604 | –", "-1.46 | -1.64 | 1.407 | (2.854)", "-0.97 | -1.09 | 0.610 | 2.005", "-0.48 | -0.54 | 0.147 | 1.144", "0.00 | 0.00 | 0.000 | 0.520", "0.25 | 0.28 | 0.038 | 0.292", "0.50 | 0.56 | 0.148 | 0.130", "0.75 | 0.84 | 0.328 | 0.032", "1.00 | 1.12 | 0.575 | 0.000", "1.52 | 1.71 | (1.257) | 0.137", "2.09 | 2.35 | – | 0.593", "2.69 | 3.02 | – | 1.390", "3.33 | 3.74 | – | 2.587"]}, "host_crystal": {"primitive_cell_Å": ["3.1071 0.0000 0.0000", "-1.5536 2.6908 0.0000", "0.0000 0.0000 4.9789"], "supercell_matrix": [[-4, 0, 0], [1, -2, 2], [2, 5, 0]], "nearest_image_Å": 12.4, "means_over_directions_in_r²SCAN": {"optical_permittivity": 4.24, "static_permittivity": 8.23, "mean_longitudinal_optical_phonon_meV": 113}, "masses_of_one_band_and_valley_in_HSE06": {"electron": {"density_of_states": 0.3, "harmonic_mean": 0.3}, "hole": {"density_of_states": 1.6, "harmonic_mean": 0.64}}}, "notes_on_the_results": {"notes_with_values_in_HSE06_unless_they_name_another_method": ["Ge_Al–Ti_Al(0) is never the lowest charge (a negative U), by at least 0.00 eV: +1 and -1 are equal at 4.41 eV from the valence band's edge."]}, "run_times": ["HSE06 relaxation and search for lower electronic states in our DFT code, 3 runs (160 atoms): 28 to 41 s each on one H100.", "HSE06 in our DFT code: both charges' relaxations, the points of both curves, and the searches for lower electronic states (160 atoms): 190 s on one H100.", "HSE06 relaxation of the perfect supercell, and band edges in the primitive cell, in our DFT code (160 atoms): 16 s on one H200.", "HSE06 electron–phonon couplings with the band edges in our DFT code (160 atoms): 121 s on one H100.", "DD-r²SCAN in our DFT code: both charges' relaxations, the points of both curves, and the searches for lower electronic states (160 atoms): 258 s on one H100.", "DD-r²SCAN relaxation of the perfect supercell, and band edges in the primitive cell, in our DFT code (160 atoms): 17 s on one H200.", "HISS in our DFT code: both charges' relaxations, the points of both curves, and the searches for lower electronic states (160 atoms): 252 s on one H100.", "HISS relaxation of the perfect supercell, and band edges in the primitive cell, in our DFT code (160 atoms): 34 s on one H200.", "r²SCAN in our DFT code: both charges' relaxations, the points of both curves, and the searches for lower electronic states (160 atoms): 768 s on 32 vCPUs (AMD EPYC 9755).", "r²SCAN relaxation of the perfect supercell, and band edges in the primitive cell, in our DFT code (160 atoms): 12 s on one H200."]}